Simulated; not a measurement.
{"material": "amorphous Si₆₆Y₃₄ oxynitride with 62% N", "family": "silicate glasses and oxynitrides", "design": {"base": "Si", "second": "Y", "second_percent": 34, "third": null, "third_percent": 0, "fourth": null, "fourth_percent": 0, "nitrogen": 62}, "nominal_atomic_percent": {"N": 36.13, "O": 22.15, "Si": 27.54, "Y": 14.18}, "method": "One cell of this glass, which learned potentials quenched from the melt and DFT then relaxed. One cell's values scatter about the glass's. Springs kept the hot anions from pairing. So fast a quench leaves more disorder than a real glass has, and the composition may really crystallise or unmix. VASP then calculated the cells in r²SCAN+rVV10 at one k-point, without spin. A cell counts as relaxed if no force is over 0.15 eV/Å. A learned potential proposes how the ions follow a strain or a field, and directions in which it slides are pinned. That can leave one cell's modulus a fifth too high. The moduli are Voigt's averages, an upper bound. Neighbours are counted within 1.32 times the cation's usual distance to its three nearest anions, and their means are over the cations. The mean bond length averages each kind of bond's median. The formation energy is from the elements' crystals and molecules, whose runs had their own cutoff and k-meshes, with no correction. The electrons' responses are plain r²SCAN's. The spectrum is of independent electrons on a finer mesh, with the empty bands raised by HSE06's shift. Tauc's line is fitted where α is 30,000 to 200,000 per cm, and no gap is given where it ends well below the cells' lowest transitions. The index is at 633 nm, from ε∞ in a finite field, with that spectrum's dispersion.", "check_against_measurements": {"summary": "Against measurements on dense films and bulk glasses of oxides and oxynitrides, this method's mean error, and its root-mean-square error in a change, were: density 1% low and 5% (45 cases); Young's modulus 18% low and 21% (29 cases); index 1% high and 3% (34 cases); dielectric constant κ 3% low and 37% (76 cases); Tauc gap 13% low and 23% (31 cases, and 1 with no value). Over amorphous materials of all sorts, they were 1% high and 2% for 50 bond lengths, and 1% high and 13% for 53 coordination numbers. No formation energy or thermal conductivity was compared.", "properties": {"density": {"bar": "met", "least_change_taken_as_resolved": "12%"}, "Young's modulus": {"bar": "missed, with an error in a change of 21% (23% among films), against a bar of 11% and 64% for predicting no change", "least_change_taken_as_resolved": "26%"}, "refractive index": {"bar": "missed, with an error in a change of 4.1% among films, against a bar of 3.5% and 19% for predicting no change", "least_change_taken_as_resolved": "7%"}, "dielectric constant κ": {"bar": "missed, with an error in a change of 37% (45% among films), against a bar of 15% and 90% for predicting no change", "least_change_taken_as_resolved": "45%"}, "Tauc gap": {"bar": "missed, with an error in a change of 23%, against a bar of 9% and 39% for predicting no change", "least_change_taken_as_resolved": "26%"}, "mean bond length": {"bar": "missed, with an error in a change of 2.7% among films, against a bar of 2% and 22% for predicting no change", "least_change_taken_as_resolved": "4%"}, "mean coordination number": {"bar": "missed, with an error in a change of 13% (15% among films), against a bar of 10% and 69% for predicting no change", "least_change_taken_as_resolved": "17%"}}}, "atoms_in_the_cell": {"N": 37, "O": 23, "Si": 28, "Y": 15}, "density_g_per_cm3": 3.866, "youngs_modulus_gpa": 156.764, "mean_coordination": 4.791, "mean_bond_length_angstrom": 2.012, "formation_energy_ev_per_atom": -2.112, "static_dielectric_constant": 11.746, "refractive_index": 2.016, "tauc_gap_ev": 4.637, "bulk_modulus_gpa": 117.637, "shear_modulus_gpa": 61.337, "electronic_dielectric_constant": 3.934, "hse06_gap_between_levels_at_gamma_ev": 4.089, "failures": [], "structure_from_the_learned_potential": {"cubic_cell_side_angstrom": 10.896, "positions_angstrom": {"N": [[2.135, 6.361, 10.178], [7.13, 8.9, 6.83], [9.123, 6.063, 6.937], [6.967, 6.205, 0.781], [3.54, 5.18, 7.608], [10.033, 6.058, 9.483], [4.736, 2.729, 8.051], [3.972, 4.973, 0.891], [5.372, 10.433, 10.41], [1.484, 4.021, 5.648], [9.722, 9.677, 1.91], [5.7, 2.582, 0.703], [0.629, 6.508, 4.361], [2.313, 8.328, 6.052], [10.411, 9.46, 7.737], [2.866, 1.613, 4.893], [6.007, 0.306, 7.817], [2.324, 4.135, 3.275], [0.29, 0.263, 5.558], [6.638, 7.058, 8.771], [1.658, 9.071, 3.475], [10.153, 3.737, 7.884], [3.269, 0.455, 8.575], [7.884, 0.801, 1.111], [10.709, 10.71, 10.343], [4.336, 8.037, 3.894], [1.103, 5.848, 7.516], [10.228, 8.64, 5.074], [1.915, 2.941, 8.07], [5.619, 4.768, 9.583], [0.228, 5.487, 1.026], [2.734, 7.077, 1.958], [6.181, 4.624, 6.698], [6.857, 8.931, 1.577], [4.744, 7.509, 10.802], [4.015, 9.593, 1.668], [5.806, 2.088, 5.488]], "O": [[8.798, 8.762, 10.36], [0.362, 2.311, 3.97], [0.633, 2.474, 10.267], [4.586, 8.939, 8.227], [7.397, 2.387, 7.841], [8.63, 0.077, 6.211], [8.143, 3.443, 5.176], [10.423, 1.653, 1.462], [4.935, 7.384, 6.396], [4.826, 1.198, 3.1], [10.606, 1.264, 8.122], [4.558, 10.583, 5.327], [1.823, 0.911, 1.196], [8.558, 3.306, 2.122], [8.712, 2.888, 10.508], [8.394, 10.808, 8.752], [3.232, 5.984, 4.935], [7.052, 7.202, 3.651], [0.298, 8.1, 0.132], [3.432, 2.804, 10.322], [9.024, 6.825, 2.259], [5.973, 4.172, 3.841], [7.56, 10.719, 3.487]], "Si": [[1.005, 8.158, 4.895], [10.436, 5.464, 7.854], [1.848, 2.859, 4.413], [7.442, 7.316, 2.009], [1.777, 5.277, 4.493], [4.978, 4.456, 7.892], [3.35, 6.582, 0.462], [3.178, 8.558, 2.722], [4.815, 3.799, 10.861], [10.04, 9.309, 0.271], [5.268, 9.074, 0.634], [10.085, 10.737, 8.753], [7.514, 10.469, 7.348], [0.52, 1.106, 0.28], [0.469, 6.436, 10.516], [10.135, 9.986, 6.126], [0.329, 2.696, 8.639], [3.676, 7.546, 5.347], [4.725, 10.476, 8.819], [8.044, 10.224, 1.989], [3.29, 2.155, 8.738], [2.061, 4.478, 7.214], [8.916, 2.134, 1.053], [4.479, 1.197, 4.695], [6.524, 3.723, 5.321], [5.876, 8.017, 7.606], [5.958, 1.906, 7.204], [6.018, 6.421, 10.245]], "Y": [[6.72, 2.214, 2.797], [0.324, 7.441, 2.279], [6.189, 9.22, 4.413], [8.955, 5.045, 0.731], [6.947, 1.375, 10.008], [2.74, 7.153, 8.194], [2.4, 10.761, 6.337], [9.106, 6.647, 4.832], [8.822, 7.832, 8.425], [4.495, 5.644, 3.051], [9.935, 2.288, 5.873], [0.381, 0.097, 3.289], [1.846, 4.03, 1.06], [4.035, 0.843, 1.052], [7.879, 4.527, 8.13]]}}, "structure_relaxed_by_dft": {"cubic_cell_side_angstrom": 10.89, "positions_angstrom": {"N": [[2.133, 6.344, 10.177], [7.124, 8.897, 6.822], [9.125, 6.055, 6.931], [6.96, 6.207, 0.78], [3.546, 5.171, 7.6], [10.036, 6.064, 9.47], [4.748, 2.722, 8.071], [3.972, 4.977, 0.899], [5.38, 10.428, 10.407], [1.477, 4.011, 5.643], [9.716, 9.665, 1.91], [5.696, 2.581, 0.712], [0.614, 6.5, 4.365], [2.308, 8.317, 6.05], [10.389, 9.446, 7.726], [2.844, 1.6, 4.882], [6.004, 0.302, 7.82], [2.315, 4.134, 3.265], [0.297, 0.254, 5.552], [6.623, 7.054, 8.764], [1.656, 9.065, 3.477], [10.157, 3.741, 7.881], [3.273, 0.455, 8.595], [7.888, 0.802, 1.089], [10.718, 10.692, 10.336], [4.334, 8.039, 3.895], [1.115, 5.842, 7.511], [10.212, 8.63, 5.069], [1.919, 2.929, 8.059], [5.608, 4.777, 9.589], [0.219, 5.479, 1.029], [2.737, 7.083, 1.959], [6.188, 4.616, 6.705], [6.852, 8.933, 1.583], [4.738, 7.513, 10.805], [4.013, 9.6, 1.675], [5.783, 2.093, 5.487]], "O": [[8.8, 8.759, 10.349], [0.349, 2.311, 3.956], [0.646, 2.465, 10.258], [4.583, 8.931, 8.223], [7.408, 2.37, 7.823], [8.628, 0.074, 6.202], [8.135, 3.429, 5.153], [10.416, 1.653, 1.449], [4.931, 7.374, 6.393], [4.819, 1.211, 3.096], [10.599, 1.257, 8.122], [4.554, 10.584, 5.327], [1.825, 0.915, 1.214], [8.561, 3.306, 2.114], [8.709, 2.899, 10.485], [8.387, 10.804, 8.752], [3.222, 5.983, 4.925], [7.039, 7.201, 3.65], [0.304, 8.086, 0.136], [3.427, 2.816, 10.326], [9.013, 6.822, 2.257], [5.959, 4.177, 3.84], [7.562, 10.738, 3.475]], "Si": [[0.996, 8.154, 4.891], [10.442, 5.467, 7.851], [1.841, 2.859, 4.396], [7.434, 7.316, 2.009], [1.766, 5.27, 4.489], [4.985, 4.45, 7.901], [3.347, 6.583, 0.466], [3.175, 8.562, 2.722], [4.817, 3.805, 10.868], [10.042, 9.297, 0.275], [5.264, 9.076, 0.643], [10.078, 10.721, 8.751], [7.513, 10.464, 7.344], [0.529, 1.096, 0.279], [0.469, 6.428, 10.511], [10.12, 9.977, 6.116], [0.333, 2.692, 8.63], [3.673, 7.54, 5.342], [4.729, 10.468, 8.822], [8.047, 10.226, 1.977], [3.292, 2.157, 8.746], [2.064, 4.468, 7.203], [8.912, 2.137, 1.036], [4.466, 1.206, 4.69], [6.517, 3.723, 5.319], [5.874, 8.013, 7.595], [5.954, 1.899, 7.198], [6.01, 6.427, 10.242]], "Y": [[6.726, 2.21, 2.798], [0.316, 7.425, 2.286], [6.18, 9.235, 4.4], [8.946, 5.044, 0.739], [6.935, 1.38, 9.991], [2.746, 7.143, 8.188], [2.395, 10.745, 6.345], [9.082, 6.642, 4.836], [8.81, 7.818, 8.425], [4.503, 5.651, 3.047], [9.945, 2.299, 5.862], [0.392, 0.105, 3.288], [1.841, 4.028, 1.042], [4.027, 0.85, 1.052], [7.893, 4.501, 8.134]]}}, "run_times": ["melt and quench on the learned potential PET-MAD-S 1.6 (with VASP's single points, to correct its pressure), 6 runs (96 to 103 atoms): 6,774 to 8,701 s each on 4 vCPUs (AMD EPYC).", "r²SCAN+rVV10 relaxation in VASP, 6 runs (96 to 103 atoms): 301 to 1,224 s each on 16 vCPUs (AMD EPYC, Intel Xeon).", "r²SCAN response to a field in VASP, 4 runs (96 to 103 atoms): 730 to 976 s each on 16 vCPUs (Intel Xeon).", "r²SCAN+rVV10 force constants in VASP, 4 runs (96 to 103 atoms): 496 to 525 s each on 16 vCPUs (AMD EPYC, Intel Xeon).", "r²SCAN+rVV10 elastic constants in VASP, 6 runs (96 to 103 atoms): 631 to 1,044 s each on 16 vCPUs (AMD EPYC, Intel Xeon).", "HSE06 levels in VASP, 4 runs (96 to 103 atoms): 169 to 204 s each on 16 vCPUs (AMD EPYC).", "r²SCAN optical spectrum in VASP, 4 runs (96 to 103 atoms): 430 to 540 s each on 16 vCPUs (AMD EPYC, Intel Xeon)."]}